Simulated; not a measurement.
{"series": "Core levels of the products of the adsorption of the methylsilanes on bare RuAl(110)", "what_changes": "the number of methyl groups", "about": "These values are gathered from the members' own records, and the series may have further members that aren't given here. A pair of members is compared in the methods that have both. The methods disagree on it if two put it in opposite orders, each by more than any stated margin, and it's otherwise too close to tell if one is within that margin. Signs are counted likewise. A percentage is null where the mean size is within the margin. Agreement between methods doesn't show that they're right.", "quantities": [{"quantity": "Si 2p3/2 binding energy from the Fermi level, in eV", "methods_and_checks": ["Plane-wave PAW DFT in VASP 6.6.1, as the difference of total energies with and without a core hole, corrected on a surface for the hole's periodic images. Each functional takes the same structure, which r²SCAN+rVV10 in our DFT code relaxed, mostly from a learned potential's proposal. Each element's binding energies are tied to one measured line, so the functionals' agreement on their size shows little, and it's their changes between members that test them. The runs have a frozen core, and on our test molecules r²SCAN's 2p shifts of Al, Si, P and S were on average 6 to 7% larger than all-electron PySCF's, by up to 0.6 eV, and some metals' were off by as large a share or more. A small shift whose initial- and final-state parts nearly cancel can be off by a larger one. A member with unlike atoms of an element gives the sort that its note names. Unless the quantity names an element, that atom can be of another element from one member to the next, as the one that binds comes first. Outside metals each face has its own zero, its vacuum level, so a change of binding energy between faces includes that of their potentials, and spectra wouldn't show it as it stands. Members can differ in their site and coverage, and their own records have the known errors."], "members": [{"member": "SiH4", "note": "2p3/2 of Si in SiH2, bonded to 2 H, and to 2 Ru of the surface; its sort is unchecked against measurements", "r²SCAN": 98.72, "RPBE": 98.82, "PBEsol": 98.86}, {"member": "SiHMe3", "note": "2p3/2 of Si in C2H6Si, bonded to 2 C, and to 2 Ru of the surface; its sort is unchecked against measurements", "r²SCAN": 99.35, "RPBE": 99.41, "PBEsol": 99.46}], "agreement": {"margin": 0.1, "all methods": {"on_each_member's_sign": {"agree": 2, "disagree": 0}, "on_each_pair's_order": {"agree": 1, "disagree": 0}}, "RPBE against r²SCAN": {"on_each_member's_sign": {"agree": 2, "disagree": 0}, "on_each_pair's_order": {"agree": 1, "disagree": 0}, "mean_difference": 0.08, "mean_absolute_difference_as_percent_of_the_mean_size": 0.1, "mean_absolute_difference_in_changes_between_members_as_percent_of_their_mean_size": 6.3}, "PBEsol against r²SCAN": {"on_each_member's_sign": {"agree": 2, "disagree": 0}, "on_each_pair's_order": {"agree": 1, "disagree": 0}, "mean_difference": 0.125, "mean_absolute_difference_as_percent_of_the_mean_size": 0.1, "mean_absolute_difference_in_changes_between_members_as_percent_of_their_mean_size": 4.8}}}, {"quantity": "shift of the named atom's line from the free molecule's, in eV", "methods_and_checks": ["Plane-wave PAW DFT in VASP 6.6.1, as the difference of total energies with and without a core hole, corrected on a surface for the hole's periodic images. Each functional takes the same structure, which r²SCAN+rVV10 in our DFT code relaxed, mostly from a learned potential's proposal. Each element's binding energies are tied to one measured line, so the functionals' agreement on their size shows little, and it's their changes between members that test them. The runs have a frozen core, and on our test molecules r²SCAN's 2p shifts of Al, Si, P and S were on average 6 to 7% larger than all-electron PySCF's, by up to 0.6 eV, and some metals' were off by as large a share or more. A small shift whose initial- and final-state parts nearly cancel can be off by a larger one. A member with unlike atoms of an element gives the sort that its note names. Unless the quantity names an element, that atom can be of another element from one member to the next, as the one that binds comes first. Outside metals each face has its own zero, its vacuum level, so a change of binding energy between faces includes that of their potentials, and spectra wouldn't show it as it stands. Members can differ in their site and coverage, and their own records have the known errors."], "members": [{"member": "SiH4", "note": "2p3/2 of Si in SiH2, bonded to 2 H, and to 2 Ru of the surface; counted from free SiH4's Si bonded to 4 H; its sort is unchecked against measurements", "r²SCAN": -3.63, "RPBE": -3.7, "PBEsol": -3.44}, {"member": "SiHMe3", "note": "2p3/2 of Si in C2H6Si, bonded to 2 C, and to 2 Ru of the surface; counted from free SiHMe3's Si bonded to H and 3 C; its sort is unchecked against measurements", "r²SCAN": -1.87, "RPBE": -1.93, "PBEsol": -1.74}], "agreement": {"margin": 0.1, "all methods": {"on_each_member's_sign": {"agree": 2, "disagree": 0}, "on_each_pair's_order": {"agree": 1, "disagree": 0}}, "RPBE against r²SCAN": {"on_each_member's_sign": {"agree": 2, "disagree": 0}, "on_each_pair's_order": {"agree": 1, "disagree": 0}, "mean_difference": -0.065, "mean_absolute_difference_as_percent_of_the_mean_size": 2.4, "mean_absolute_difference_in_changes_between_members_as_percent_of_their_mean_size": 0.6}, "PBEsol against r²SCAN": {"on_each_member's_sign": {"agree": 2, "disagree": 0}, "on_each_pair's_order": {"agree": 1, "disagree": 0}, "mean_difference": 0.16, "mean_absolute_difference_as_percent_of_the_mean_size": 5.8, "mean_absolute_difference_in_changes_between_members_as_percent_of_their_mean_size": 3.4}}}, {"quantity": "shift from the substrate's own line, of a surface atom that the species has changed, in eV", "methods_and_checks": ["Plane-wave PAW DFT in VASP 6.6.1, as the difference of total energies with and without a core hole, corrected on a surface for the hole's periodic images. Each functional takes the same structure, which r²SCAN+rVV10 in our DFT code relaxed, mostly from a learned potential's proposal. Each element's binding energies are tied to one measured line, so the functionals' agreement on their size shows little, and it's their changes between members that test them. The runs have a frozen core, and on our test molecules r²SCAN's 2p shifts of Al, Si, P and S were on average 6 to 7% larger than all-electron PySCF's, by up to 0.6 eV, and some metals' were off by as large a share or more. A small shift whose initial- and final-state parts nearly cancel can be off by a larger one. A member with unlike atoms of an element gives the sort that its note names. Unless the quantity names an element, that atom can be of another element from one member to the next, as the one that binds comes first. Outside metals each face has its own zero, its vacuum level, so a change of binding energy between faces includes that of their potentials, and spectra wouldn't show it as it stands. Members can differ in their site and coverage, and their own records have the known errors."], "members": [{"member": "SiH4", "note": "3d5/2 of surface Ru bonded to H, 6 Al and 4 Ru, and to Si of the species; its sort is unchecked against measurements", "r²SCAN": 0.27, "RPBE": 0.25, "PBEsol": 0.22}, {"member": "SiHMe3", "note": "3d5/2 of surface Ru bonded to 6 Al and 4 Ru, and to C and Si of the species; its sort is unchecked against measurements", "r²SCAN": 0.43, "RPBE": 0.39, "PBEsol": 0.37}], "agreement": {"margin": 0.1, "all methods": {"on_each_member's_sign": {"agree": 2, "disagree": 0}, "on_each_pair's_order": {"agree": 1, "disagree": 0}}, "RPBE against r²SCAN": {"on_each_member's_sign": {"agree": 2, "disagree": 0}, "on_each_pair's_order": {"agree": 1, "disagree": 0}, "mean_difference": -0.03, "mean_absolute_difference_as_percent_of_the_mean_size": 8.6, "mean_absolute_difference_in_changes_between_members_as_percent_of_their_mean_size": 12.5}, "PBEsol against r²SCAN": {"on_each_member's_sign": {"agree": 2, "disagree": 0}, "on_each_pair's_order": {"agree": 1, "disagree": 0}, "mean_difference": -0.055, "mean_absolute_difference_as_percent_of_the_mean_size": 15.7, "mean_absolute_difference_in_changes_between_members_as_percent_of_their_mean_size": 6.2}}}]}